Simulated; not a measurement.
{"formula": "BaCaSb4", "space_group": "Pm", "property": "Mössbauer parameters", "of": {"nucleus": "121Sb"}, "method": {"name": "r²SCAN+rVV10", "program": "dft", "known_error": "These runs use's own PAW data, which differ from the ground state's."}, "notes": ["The parameters are for atoms at rest. Velocities are for the γ ray of 37.13 keV. The coupling is eQVzz, for the ground level's tabulated quadrupole moment Q of −543 mb (Stone, IAEA, INDC(NDS)-0833, 2021). A site's number counts its element's sites in the structure's order.", "Spin–orbit coupling is left out, which can move the gradients at and beside Sb. In our tests it moved some heavy elements' by next to nothing, and Bi's in Bi₂Se₃ by over half."], "caution": "The crystal's structure or ground state is in some doubt; see the notes after the results.", "structure": {"cell": {"a": 4.88, "b": 4.291, "c": 9.515, "beta": 104.35}, "sites": [["Ba", "1a", 0, 0, 0], ["Ca", "1b", 0.1317, 0.5, 0.4329], ["Sb", "1a", 0.3671, 0, 0.7179], ["Sb", "1a", 0.601, 0, 0.3536], ["Sb", "1b", 0.5706, 0.5, 0.1421], ["Sb", "1b", 0.7432, 0.5, 0.6797]], "relaxed_in": "r²SCAN+rVV10", "starting_structure": "a calculated one from the Open Quantum Materials Database"}, "values": {"sites": {"Sb1": {"isomer_shift_mm_per_s": -1.3, "quadrupole_coupling_mm_per_s": 20.37, "Vzz_1e21_V_per_m2": -46.5, "asymmetry": 0.26, "Vzz_axis": "at 90° to its shortest bond (to Sb)"}, "Sb2": {"isomer_shift_mm_per_s": -1.7, "quadrupole_coupling_mm_per_s": 23.41, "Vzz_1e21_V_per_m2": -53.4, "asymmetry": 0.06, "Vzz_axis": "at 89° to its shortest bond (to Sb)"}, "Sb3": {"isomer_shift_mm_per_s": -0.32, "quadrupole_coupling_mm_per_s": 17.72, "Vzz_1e21_V_per_m2": -40.4, "asymmetry": 0.14, "Vzz_axis": "at 89° to its shortest bond (to Sb)"}, "Sb4": {"isomer_shift_mm_per_s": -1.24, "quadrupole_coupling_mm_per_s": 15.7, "Vzz_1e21_V_per_m2": -35.8, "asymmetry": 0.35, "Vzz_axis": "at 89° to its shortest bond (to Sb)"}}, "mean_isomer_shift_mm_per_s": -1.14}, "ground_state": {"method": "r²SCAN+rVV10", "program": "dft", "energy_above_hull_meV_per_atom": 20, "magnetic_order": "none"}, "notes_on_the_results": {"notes": ["By Löwdin's projections in the DFT code, Sb1's valence shell holds 1.69 s and 3.44 p electrons, of which the p orbital along the axis of Vzz holds 1.48 electrons, and the two across it 0.98 each on average; Sb2's valence shell holds 1.71 s and 3.46 p electrons, of which the p orbital along the axis of Vzz holds 1.53 electrons, and the two across it 0.96 each on average; Sb3's valence shell holds 1.59 s and 3.57 p electrons, of which the p orbital along the axis of Vzz holds 1.47 electrons, and the two across it 1.05 each on average. These counts move charge from anions to cations, so they compare only between sites with like neighbours, and to about 0.03 electron. In our tests such counts followed large changes of a gradient, but not always those of about 10%. In a few test crystals an s electron was worth about −19 mm/s of shift, and a p electron +1.", "The isomer shift is against InSb, from the density at the nucleus by a straight line that is fitted to the measured shifts of 16 sites. How well it ranks similar crystals hasn't been tested.", "The remaining notes are on the crystal's structure and ground state.", "The ground state's bands, in r²SCAN+rVV10, touch or overlap only slightly, and that functional can close a real gap."]}, "run_times": {"this_property": ["r²SCAN+rVV10 single point with electric field gradients (6 atoms, 2,040 k-points): 2.0 min on 4 vCPUs (Intel Xeon).", "r²SCAN+rVV10 single point with electric field gradients on a coarser k-mesh as a check (6 atoms, 1,040 k-points): 1.7 min on 4 vCPUs (Intel Xeon).", "r²SCAN+rVV10 single point (6 atoms, 224 k-points): 35 s on 4 vCPUs (AMD EPYC).", "Together these used 17 vCPU-minutes."]}}